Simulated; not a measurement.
{"formula": "TaN", "space_group": "Fm-3m", "property": "electron–phonon coupling and superconductivity", "method": {"name": "An attempt at harmonic phonons and their coupling to the electrons by linear response in PBEsol, with spin–orbit coupling", "program": "dft", "known_error": "In our tests on 11 heavy superconductors it gave 0.4 to 3.4 times the measured transition temperatures, and typically 0.8 times."}, "notes": ["It's in PBEsol since the DFT code's linear response in r²SCAN doesn't take spin–orbit coupling."], "structure": {"cell": {"a": 4.396}, "sites": [["Ta", "4a", 0, 0, 0], ["N", "4b", 0.5, 0.5, 0.5]], "relaxed_in": "r²SCAN", "starting_structure": "a calculated one from the Materials Project"}, "values": {"electron_phonon_coupling_lambda": null, "superconducting_temperature_K": null}, "ground_state": {"method": "r²SCAN", "program": "dft", "energy_above_hull_meV_per_atom": 397, "magnetic_order": "none"}, "notes_on_the_results": {"notes": ["No value is given. In PBEsol it has an imaginary harmonic phonon, of 2.7i meV at q = (0.6, 0.2, 0.2) in the reciprocal axes of the cell that is given. The crystal may distort, or be held by its atoms' own motion, or the functional may be wrong. A mode this small can also come from too few k-points. In that phonon, Ta has 62% of the atoms' mean square displacement and N 38%. Of the mean square motion between Ta and its nearest neighbours (N), 12% is along the bonds and the rest across them. The run stops at the first plainly imaginary phonon, so any that it hadn't reached may be more so.", "The run wasn't on the structure given, but on the one to which it relaxes again in PBEsol without spin–orbit coupling.", "The remaining notes are on the crystal's structure and ground state.", "The crystal lies 397 meV per atom above another structure of this formula, a measured one (COD 2106407) in space group P-62m."]}, "run_times": {"this_property": ["PBEsol single point (2 atoms, 432 k-points): 1 s on 4 vCPUs (AMD EPYC).", "PBEsol relaxation, 2 runs (2 atoms): 3 s (21×21×21 k-mesh, 4 steps) and 6 s (16×16×16 k-mesh, 5 steps) on 4 vCPUs.", "PBEsol+SOC DFPT electron–phonon coupling with its ground state, Boltzmann resistivity and Eliashberg equations, stopped early after an imaginary phonon (2 atoms, 15×15×15 k-mesh, 5×5×5 q-mesh): 2.8 min on 60 vCPUs (Intel Xeon).", "Together these used 2.8 vCPU-hours."]}}